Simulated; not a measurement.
{"step": "(CH3)3CNH2* → CH3C(CH2)(CH3)NH2* + H*", "covered_by": "Cl*, 6 in the cell, or 5.9 a nm²", "face": "Ru(0001)", "about": "Part of a network of reactions for the thermal atomic layer deposition of Ru on itself. The slab was cut from the crystal at rev-vdW-DF2's lattice (a = 2.711, c = 4.276 Å), and is 6.4 Å thick, with its lowest 50% of atoms held. In rev-vdW-DF2's tests of this slab with Cl, CO and an adatom, a finer k-mesh than the energies' moved an energy of adsorption by up to 0.01 eV (0.5%), a wider cell (where the site was the same) by 0.01 eV (0.6%), and more held layers by 0.07 eV (3.3%), where the percentages are of those energies' mean size.", "method": "Plane-wave PAW DFT in our DFT code. rev-vdW-DF2 made the structures and vibrations, from starts that learned potentials proposed, and r²SCAN+rVV10, optB88-vdW and RPBE are single points on those structures. optB88-vdW is close kin to rev-vdW-DF2, so their agreement shows little. RPBE has no dispersion, so it binds large fragments too weakly, to the slab and to each other. A star marks what is adsorbed. Energies are electronic, with no zero-point energy unless they say so. PET-MAD ran with D3 dispersion. The slab is Ru64, with its lowest 32 atoms held, in a cell of 1.02 nm² by 25 Å, with a dipole correction. Its k-mesh is 2×2 shifted for structures and 3×3 shifted for energies, which are extrapolated from a Gaussian smearing of 0.2 eV. Each energy had a search for lower electronic states. rev-vdW-DF2's also tested for a magnet, and the other methods have spin only where it found one. In a bond or a structure the slab's atoms are marked (s) and the layer's (l), and z is from the slab's highest atom under the layer alone. Atoms count as bonded within 1.22 times the sum of their covalent radii plus 0.1 Å, and hollows of different stacking aren't told apart. Wavenumbers are with the slab held still, so by the reduced mass the stretch of a bond to one of its atoms is too low, by up to about half where that atom is much the lighter. The layer is held still too, so the stretch of a heavy atom's bond to one of its light atoms can be several times too low. The layer's copies are spectators, and whatever the equation names is added to them. Every structure has that same count, which stay whole on the slab but are arranged anew, and its energy is taken against the layer alone, as its own search arranged it, which needn't be the lowest way. What is added can squeeze the spectators into the rest of a small cell, which can cost more than on a wide face at this coverage. Only a metal atom that is added, bare or in a complex, may bond to spectators, and not if one of its ligands is their like. Any other bond to one counts as another species, and so as another step. Whether such a layer would form, or last at a process's temperature, isn't tested here. Each reactant and product is at its lowest found, in a cell of its own with the whole layer.", "the_layer_alone_in_rev-vdW-DF2": {"copies_by_their_bonds": {"Cl to 3 Ru": 4, "Cl to 2 Ru": 2}}, "search": "The learned potential PET-MAD began 18 scans and 40 guesses with the bonds half made, tried tops in 64 further arrangements of the spectators, and refined the lowest. DFT tried 3 of its lowest paths, and a lower one may exist. Moves between sites, of the spectators too, are taken to be faster than the step.", "known_errors": ["Against 15 barriers of small molecules on Ru, Rh, Ir and NiAl, derived from measurements (three are those of functionals that match molecular beams, one of them RPBE), the mean absolute error was 0.41 eV (46% of the mean size) in rev-vdW-DF2, 0.50 (55%) in r²SCAN+rVV10, 0.35 (39%) in optB88-vdW and 0.16 (18%) in RPBE. On average rev-vdW-DF2 put the 7 from the gas 0.56 eV (77%) too low, the 5 splittings on the surface 0.29 eV (31%) too low and the 3 recombinations 0.28 eV (22%) too high. In rev-vdW-DF2, 29 differences between them of over 0.2 eV (0.87 on average) were 58% off, and 86% had the right sign. So rev-vdW-DF2 missed our pass mark (0.2 eV and 25%, with differences under 50% off and 85% right in sign). RPBE met it. Trends between faces are barely tested. No measured case had a halogen, a precursor or a large ligand, or was on Mo or a silicide.", "That check is of clean faces. Among spectators only two values were checked, water's binding among O on Ru and CO's barrier to burning among O on Rh (with 0.44 of a layer, against the measured 0.5), and the mean absolute error was 0.18 eV (20% of the mean size) in rev-vdW-DF2, 0.33 (37%) in r²SCAN+rVV10, 0.18 (21%) in optB88-vdW and 0.27 (30%) in RPBE. These are too few for a pass.", "A lower arrangement may exist. A fragment that is no step's reactant has seldom had such a start.", "Of 161 random states and tops on covered faces, a search twice as long from another seed found one lower by over 0.1 eV for 29 (18%), by 1.12 eV at most, and only a higher one for 25. It found one for 1 of the 2 that had none.", "In 14 random cases with no spin in the narrower cells, VASP's r²SCAN+rVV10 gave the saddles' heights over their two ends within 0.008 eV of this program's on average (1.0% of their mean size), and 0.04 eV at worst."], "outcome": "The top is a saddle that was converged on DFT's forces, with a negative curvature along its mode. DFT relaxations from its two sides gave the structures before and after it. Those could stop at 0.05 eV/Å, so either may be a shelf and no true minimum.", "top_above_the_reactants_eV": {"covered": {"rev-vdW-DF2": 0.9, "r²SCAN+rVV10": 0.93, "optB88-vdW": 1.0, "RPBE": 1.29, "range": "0.39 eV, 38% of their mean size (0.10 eV without RPBE)"}, "clean": {"rev-vdW-DF2": 0.57, "r²SCAN+rVV10": 0.56, "optB88-vdW": 0.69, "RPBE": 0.85}}, "top_above_the_free_molecule_eV": {"covered": {"rev-vdW-DF2": -0.39, "r²SCAN+rVV10": -0.57, "optB88-vdW": -0.46, "RPBE": 1.3, "range": "1.87 eV, 275% of their mean size (0.18 eV without RPBE)", "signs": "differ, but only by RPBE's"}, "clean": {"rev-vdW-DF2": -0.86, "r²SCAN+rVV10": -1.09, "optB88-vdW": -0.79, "RPBE": 0.54}}, "rise_of_the_top_from_the_clean_face_eV": {"rev-vdW-DF2": 0.47, "r²SCAN+rVV10": 0.52, "optB88-vdW": 0.34, "RPBE": 0.75, "range": "0.41 eV, 79% of their mean size (0.18 eV without RPBE)", "signs": "agree"}, "rates": {"about": "By transition-state theory, at kT/h over the highest in free energy of the top and the two sides, with no tunnelling, diffusion or count of equivalent paths. Where two fragments meet, a constant is per site, and is to be multiplied by both coverages. The adsorbate's atoms vibrate harmonically on a rigid slab, with imaginary modes and those under 50 cm⁻¹ raised to that, which understates the entropy of what is loosely bound. They leave out the layer's own vibrations and the entropy of its arrangements. The products apart have no energy here, so no rise to them is counted.", "°C": [200, 300, 400], "forward": {"rev-vdW-DF2_zero_point_change_to_the_top_eV": -0.16, "rev-vdW-DF2_prefactor_over_the_top_at_300_°C_per_s": "9.8e+11", "log10_rate_constant_per_s": {"rev-vdW-DF2": [4.1, 5.5, 6.5], "r²SCAN+rVV10": [3.8, 5.3, 6.3], "optB88-vdW": [3.0, 4.6, 5.7], "RPBE": [-0.1, 2.0, 3.5], "range": [4.2, 3.5, 3.0], "range_without_RPBE": [1.1, 0.9, 0.8]}}, "from_the_gas": {"about": "Of an ideal gas that is trapped at every collision, and then either leaves or takes this step, on 15 sites a nm². It assumes a free way to where the path begins, which may be a ready hole in the layer, so the real chance may be orders of magnitude lower.", "collisions_per_site_and_s_at_10_Pa": [9400.0, 8600.0, 7900.0], "log10_chance_per_collision_if_the_way_in_is_free": {"rev-vdW-DF2": [-1.2, -1.9, -2.4], "r²SCAN+rVV10": [-0.1, -0.5, -1.1], "optB88-vdW": [-0.6, -1.4, -1.9], "RPBE": [-19.2, -16.8, -15.0], "range": [19.1, 16.3, 13.9], "range_without_RPBE": [1.1, 1.4, 1.3]}}}, "in_rev-vdW-DF2": {"apart": {"(CH3)3CNH2*": "N to 1 Ru", "H*": "H to 3 Ru"}, "along_the_path": {"before": {"eV_against_the_top_on_the_structures_mesh": -0.73, "parting_C6–H7_Å": 1.12, "bonded": "N to 1 Ru"}, "top": {"eV_against_the_top_on_the_structures_mesh": 0.0, "parting_C6–H7_Å": 1.62, "bonded": "C to 1 Ru; H to 1 Ru; N to 1 Ru"}, "after": {"eV_against_the_top_on_the_structures_mesh": -0.34, "parting_C6–H7_Å": 2.42, "bonded": "C to 1 Ru; H to 3 Ru; N to 1 Ru"}}, "at_the_top": {"bonds_to_the_slab_Å": {"C6–Ru(s)": [2.27], "H7–Ru(s)": [1.67], "N14–Ru(s)": [2.21]}, "own_bonds_Å": {"C1–C5": 1.53, "C5–C6": 1.53, "C5–C10": 1.54, "C5–N14": 1.52}, "bader_charge_e": 0.03, "bader_charges_e": {"C1": 0.01, "C5": 0.3, "C6": -0.17, "C10": 0.01, "N14": -0.99}, "work_function_eV": {"the_layer_alone": 5.26, "with_it": 4.64}, "wavenumbers_cm-1": "869i 102 120 122 175 219 251 283 333 343 390 421 444 522 556 586 723 747 886 913 929 989 1030 1071 1102 1139 1166 1226 1300 1353 1373 1393 1429 1434 1449 1457 1560 1781 2941 2945 2953 3005 3011 3013 3043 3051 3158 3356", "to_the_nearest_spectators_Å": ["H15–Cl(l) 2.13", "H16–Cl(l) 2.52", "H11–Cl(l) 2.61"], "structure_Å": "C1 0.00 0.00 3.94; H2 0.94 -0.27 4.44; H3 -0.32 -0.84 3.31; H4 -0.77 0.15 4.71; C5 0.15 1.30 3.14; C6 -1.11 1.56 2.32; H7 -0.88 0.31 1.31; H8 -2.00 1.11 2.80; H9 -1.29 2.64 2.25; C10 0.36 2.45 4.14; H11 0.57 3.39 3.63; H12 1.20 2.22 4.82; H13 -0.55 2.58 4.75; N14 1.39 1.24 2.25; H15 2.00 2.04 2.48; H16 1.93 0.41 2.49; Ru(s) -1.27 1.35 0.06; Ru(s) 1.41 1.32 0.05; Cl(l) 3.30 3.72 2.32; Cl(l) 1.53 -2.01 1.93; Cl(l) -0.08 5.27 1.93"}}, "doubts": ["The barrier to getting through the layer from the gas has no estimate here, and may be what limits this step."], "run_times": ["a search for a fragment's layers with the learned potential PET-MAD (77 atoms): 969 s on 16 vCPUs (AMD EPYC).", "anneals by molecular dynamics, and relaxations with a learned potential, and not DFT (70 atoms): 92 s on one shared H100.", "relaxations with a learned potential, and not DFT (70 atoms): 1 s on one shared H100.", "rev-vdW-DF2 relaxation of a slab in our DFT code, 4 runs (70 atoms): 33 to 39 s each on 16 vCPUs (AMD EPYC).", "rev-vdW-DF2 single point on a slab in our DFT code, with a search for lower electronic states, 4 runs (70 to 86 atoms): 27 to 722 s each on 16 vCPUs (AMD EPYC, Intel Xeon).", "a search for a fragment's poses with the learned potential PET-MAD (80 atoms): 494 s on 16 vCPUs (AMD EPYC).", "a search for a step's saddles with the learned potential PET-MAD, 2 runs (80 to 86 atoms): 447 to 1,771 s each on 16 vCPUs (AMD EPYC, Intel Xeon).", "a search for a fragment's poses among spectators with the learned potential PET-MAD (86 atoms): 407 s on 16 vCPUs (Intel Xeon).", "rev-vdW-DF2 search for a saddle and its ends in our DFT code, with the learned potential PET-MAD choosing the steps (86 atoms): 956 s on 16 vCPUs (AMD EPYC).", "r²SCAN+rVV10 single point on a slab in our DFT code, with a search for lower electronic states, 2 runs (70 to 86 atoms): 141 to 264 s each on 16 vCPUs (AMD EPYC, Intel Xeon).", "optB88-vdW single point on a slab in our DFT code, with a search for lower electronic states, 2 runs (70 to 86 atoms): 41 to 69 s each on 16 vCPUs (AMD EPYC).", "RPBE single point on a slab in our DFT code, with a search for lower electronic states, 2 runs (70 to 86 atoms): 38 to 94 s each on 16 vCPUs (AMD EPYC, Intel Xeon).", "rev-vdW-DF2 force constants of an adsorbate by finite differences in our DFT code, 3 runs (86 atoms): 413 to 1,367 s each on 16 vCPUs (AMD EPYC, Intel Xeon)."]}